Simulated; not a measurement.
{"subject": "Diffusion of one Nb adatom on monolayer MoSe₂", "series": ["Adatoms on monolayer MoSe₂, in which the adatom changes", "Nb adatoms on free-standing monolayers, in which the monolayer changes"], "substrate": "The cell has Mo₁₆Se₃₂ and one adatom, in 13.22 × 13.22 Å at 60°, and is 18.8 Å high. The sheet is free-standing, with no atom held, and its unstrained r²SCAN+rVV10 lattice constant is 3.304 Å. The clean slab was relaxed in each semilocal method, also from one random shake, which found nothing lower by over 0.02 eV.", "method": {"r²SCAN+rVV10": "Plane-wave PAW in the DFT code, with a cutoff of 450 eV (the middle of a smooth one), 2 × 2 k-points centred on Γ, Gaussian smearing of 0.01 eV extrapolated to zero, and a dipole correction. Spin is collinear, with a free moment. Each site and saddle is converged to 0.03 eV/Å on DFT's own forces, and each saddle's DFT curvature along its path is negative or nearly zero, unless a doubt says otherwise. Forces had an SCF tolerance of 1e-6 eV an atom, which is looser than the default. Each energy had the default, and the program's search for lower electronic states.", "rev-vdW-DF2": "Converged in the same way at its own lattice constant (-0.0%), with a cutoff of 420 eV. Its points began at r²SCAN+rVV10's, and it had no search of its own for other sites or paths.", "PBEsol": "Converged in the same way at its own lattice constant (-1.1%), with a cutoff of 420 eV. Its points began at r²SCAN+rVV10's, and it had no search of its own for other sites or paths.", "HSE06+D3(BJ)": "Single points on r²SCAN+rVV10's structures, at 420 eV, with the search for lower electronic states. D3 has its published weights, under which its coefficients can jump along a path, so the barriers are HSE06's without it. Only each route's highest saddle was repeated.", "search": "The learned potential PET-MAD-S v1.6.0 and then PET-OMat-S v1.0.0, corrected to this case's 32 r²SCAN+rVV10 points, proposed the structures. From 7 unlike places it found 3 sites and traced 4 paths between sites. Exchange with the surface's atoms isn't covered. Every energy here is DFT's, but which sites a saddle joins, and the stability of each point in other directions, rest on that corrected potential.", "left_out": "The energies have no zero-point or thermal part, and no spin–orbit coupling. The cell is neutral, and the surface has no defects but those named."}, "known_errors": ["Against 87 measured barriers on flat faces, mostly of metals, r²SCAN+rVV10's median error is 26% (0.08 eV), more often too high than too low, which misses our mark of 20%. Between cases that share an adatom or a substrate and differ by over 0.1 eV, it has the right order in 169 of 186 pairs, with a mean error of 47% of the mean difference. The measurements have errors too, and those of different laboratories sometimes differ severalfold. Only 9 of them aren't on metals (Ge(001), Si(001), TiO2(110), graphene), and there the median error is 31% (0.09 eV), or 26% in PBEsol.", "Against 26 measured adsorption energies of metal atoms, nearly all on metals, r²SCAN+rVV10's median error is 26% (0.53 eV; always guessing the measured median gives 15%), and it binds too strongly in 21. That misses our mark of 10%.", "A harder search from other starts, begun on another potential, was made for 10 random cases of this sort. It changed 1 of 8 barriers by over 0.03 eV (+0.03 eV), and 1 more had a value in only one of the searches. Rearranged structures are only met by chance, and it met one over 0.1 eV below the usual search's lowest in none of those cases. In one its lowest site was 0.4 eV (15%) higher.", "In 5 random cases on sheets, a wider cell changed barriers by a mean of 0.01 eV (2% of their mean size) and at most 0.02 eV, and adsorption energies by a mean of 0.03 eV (1% of their mean size) and at most 0.08 eV. In 1 case the larger cell gave no barrier."], "meanings": "An adsorption energy is from the clean slab and the free atom, and is negative where the atom binds. A barrier for hopping is the highest saddle on the lowest route that was found from the adatom's lowest site to a copy of it, less that site's energy. A structure counts as rearranged, and not as a site, if an atom of the slab has left its place, or if the adatom lies over 2 Å below where it would touch the slab from above (by covalent radii).", "energies_eV": {"barrier for hopping, in the easiest direction": {"r²SCAN+rVV10": 0.58, "HSE06": 0.623}, "adsorption energy": {"r²SCAN+rVV10": -2.172, "HSE06+D3(BJ)": -2.434}}, "agreement_between_methods": ["The barrier for hopping spans 0.177 eV among these 4 methods, or 27% of their mean size.", "The adsorption energy spans 0.518 eV among these 4 methods, or 21% of their mean size.", "They agree on the sign of each energy that more than one of them gives."], "rates_per_second": {"about": "At 25, 100, 250 and 400 °C, for crossing one copy of that saddle from the site that its barrier counts from, by transition-state theory with no tunnelling or recrossing. Every method takes r²SCAN+rVV10's prefactors, which treat the adatom alone, on a held slab, as a quantum harmonic oscillator. The prefactors haven't been checked against measurements, and an error of 0.1 eV in a barrier changes a rate 49-fold at 25 °C and 5.6-fold at 400 °C.", "hopping, in the easiest direction": {"prefactor": "7.3e12, 7.2e12, 7.1e12, 7.1e12 (from vibrations of 4.3, 4.3 and 4.8 THz at the site, and 3.1 and 4.0 THz across the saddle)", "r²SCAN+rVV10": "1.1e3, 1.1e5, 1.8e7, 3.2e8", "rev-vdW-DF2": "5.7e1, 9.6e3, 3.3e6, 8.5e7", "PBEsol": "1.2e0, 4.3e2, 3.6e5, 1.5e7", "HSE06": "2.1e2, 2.8e4, 7.1e6, 1.5e8", "fastest_over_slowest": "9.8e2, 2.5e2, 51, 21"}}, "routes_in_r²SCAN+rVV10": {"barrier for hopping, in the easiest direction": "Routes of this height span the whole plane. On the corrected potential one of them has 2 moves, of 1.8 and 1.8 Å, and advances by (3.3, 0.0) Å."}, "sites_and_saddles_in_r²SCAN+rVV10": {"lowest site": {"place": "the site above Mo", "nearest_neighbours_A": "3 Se at 2.50, 1 Mo at 3.07", "height_over_the_clean_slab's_outermost_atom_A": 1.51, "most_displaced_atom_of_the_slab": "Se, by 0.18 Å", "adatom's_Bader_charge_e": 0.92, "adatom's_Hirshfeld_moment_muB": 2.81, "cell's_moment_muB": 5.0, "highest_filled_and_lowest_empty_level_at_the_sampled_k_points_from_the_vacuum_eV": {"r²SCAN+rVV10": [-4.04, -3.33], "HSE06+D3(BJ)": [-4.18, -3.08]}, "atoms_around_the_adatom_A": "Nb 0.00 0.00 0.00; Se -1.78 1.03 -1.42; Se 0.00 -2.06 -1.42; Se 1.78 1.03 -1.42; Mo 0.00 0.00 -3.07; Se -3.32 -1.92 -1.51; Se 3.32 -1.92 -1.51; Se 0.00 3.84 -1.51"}, "saddle of the hop": {"energy_over_the_lowest_site_eV": 0.58, "place": "0.6 Å from a hexagon's centre", "nearest_neighbours_A": "1 Se at 2.54, 1 Se at 2.55", "height_over_the_clean_slab's_outermost_atom_A": 1.86, "most_displaced_atom_of_the_slab": "Se, by 0.07 Å", "adatom's_Bader_charge_e": 0.68, "adatom's_Hirshfeld_moment_muB": 3.52, "cell's_moment_muB": 5.0, "highest_filled_and_lowest_empty_level_at_the_sampled_k_points_from_the_vacuum_eV": {"r²SCAN+rVV10": [-4.03, -3.68], "HSE06+D3(BJ)": [-4.01, -3.37]}, "adatom's_rough_share_of_the_motion_along_the_path": 0.92, "atoms_around_the_adatom_A": "Nb 0.00 0.00 0.00; Se 1.10 -1.32 -1.86; Se -0.62 1.65 -1.84; Se -2.20 -1.25 -1.81; Se 2.73 1.60 -1.84; Mo 1.09 0.65 -3.52; Mo -0.58 -2.23 -3.51"}, "other site 1": {"energy_over_the_lowest_site_eV": 0.539, "place": "0.2 Å from a hexagon's centre", "nearest_neighbours_A": "1 Se at 2.56, 2 Se at 2.72", "height_over_the_clean_slab's_outermost_atom_A": 1.88, "most_displaced_atom_of_the_slab": "Se, by 0.07 Å", "adatom's_Bader_charge_e": 0.69, "adatom's_Hirshfeld_moment_muB": 3.48, "cell's_moment_muB": 5.0, "highest_filled_and_lowest_empty_level_at_the_sampled_k_points_from_the_vacuum_eV": {"r²SCAN+rVV10": [-4.03, -3.63]}, "atoms_around_the_adatom_A": "Nb 0.00 0.00 0.00; Se 0.00 1.70 -1.91; Se 1.66 -1.18 -1.81; Se -1.66 -1.18 -1.81; Mo 1.67 0.72 -3.53; Mo -1.67 0.72 -3.53; Mo 0.00 -2.13 -3.50; Se -3.32 1.68 -1.87; Se 3.32 1.68 -1.87"}}, "clean_surface": {"band_edges_on_a_Γ_centred_3x3_mesh_from_the_vacuum_eV": {"r²SCAN+rVV10": [-5.58, -4.01], "HSE06+D3(BJ)": [-5.72, -3.81]}, "the_same_at_the_k_points_of_the_adatom's_runs,_which_can_miss_the_edges": {"r²SCAN+rVV10": [-5.69, -3.86], "HSE06+D3(BJ)": [-5.86, -3.64]}}, "free_atom": {"moment_muB": {"r²SCAN+rVV10": 5.0, "rev-vdW-DF2": 5.0, "PBEsol": 5.0, "HSE06+D3(BJ)": 5.0}, "has_fractional_occupations_in": ["rev-vdW-DF2", "PBEsol"]}, "run_times": ["r²SCAN+rVV10 scan of a sheet's lattice constant in the DFT code (3 atoms): 17 s on 8 vCPUs (AMD EPYC).", "r²SCAN+rVV10 relaxation of a clean slab (48 atoms): 177 s on 16 vCPUs (AMD EPYC).", "search for sites and paths on the learned potential PET-MAD-S v1.6.0 (49 atoms): 71 s on 8 vCPUs (Intel Xeon).", "r²SCAN+rVV10 single points that steer the search in the DFT code, 6 runs (49 atoms): 16 to 25 s each on one H100.", "search for sites and paths on the learned potential PET-OMat-S v1.0.0, corrected to the DFT points so far, 4 runs (49 atoms): 67 to 176 s each on 8 vCPUs (AMD EPYC, Intel Xeon).", "r²SCAN+rVV10 points that settle a minimum, and its search for lower states, in the DFT code, 2 runs (49 atoms): 52 to 53 s each on one H100.", "r²SCAN+rVV10 points that settle a saddle, and its search for lower states, in the DFT code, 2 runs (49 atoms): 52 to 59 s each on one H100.", "r²SCAN+rVV10 single point of a clean slab, with the search for lower states, in the DFT code (48 atoms): 176 s on 16 vCPUs (AMD EPYC).", "r²SCAN+rVV10 states of a free atom in the DFT code (1 atoms): 89 s on 8 vCPUs (AMD EPYC).", "r²SCAN+rVV10 single point of a clean slab, for its band edges, in the DFT code (48 atoms): 9 s on one H200.", "r²SCAN+rVV10 single points for the adatom's vibrations in the DFT code, 2 runs (49 atoms): 22 s each on one H100.", "rev-vdW-DF2 scan of a sheet's lattice constant in the DFT code (3 atoms): 22 s on 8 vCPUs (AMD EPYC).", "rev-vdW-DF2 relaxation of a clean slab, 2 runs (48 atoms): 13 to 74 s each on 16 vCPUs (AMD EPYC).", "rev-vdW-DF2 single point of a clean slab, with the search for lower states, in the DFT code (48 atoms): 49 s on 16 vCPUs (AMD EPYC).", "rev-vdW-DF2 states of a free atom in the DFT code (1 atoms): 267 s on 8 vCPUs (AMD EPYC).", "rev-vdW-DF2 points that settle a minimum, and its search for lower states, in the DFT code (49 atoms): 25 s on one H100.", "rev-vdW-DF2 points that settle a saddle, and its search for lower states, in the DFT code (49 atoms): 31 s on one H100.", "PBEsol scan of a sheet's lattice constant in the DFT code (3 atoms): 14 s on 8 vCPUs (AMD EPYC).", "PBEsol relaxation of a clean slab, 2 runs (48 atoms): 9 to 67 s each on 16 vCPUs (AMD EPYC).", "PBEsol single point of a clean slab, with the search for lower states, in the DFT code (48 atoms): 39 s on 16 vCPUs (AMD EPYC).", "PBEsol states of a free atom in the DFT code (1 atoms): 28 s on 8 vCPUs (AMD EPYC).", "PBEsol points that settle a minimum, and its search for lower states, in the DFT code (49 atoms): 28 s on one H100.", "PBEsol points that settle a saddle, and its search for lower states, in the DFT code (49 atoms): 31 s on one H100.", "HSE06+D3(BJ) single point of a clean slab, with the search for lower states, in the DFT code (48 atoms): 41 s on one H200.", "HSE06+D3(BJ) states of a free atom in the DFT code (1 atoms): 329 s on 8 vCPUs (AMD EPYC 9755).", "HSE06+D3(BJ) single point of a clean slab, for its band edges, in the DFT code (48 atoms): 15 s on one H200.", "HSE06+D3(BJ) single points, with the search for lower states, in the DFT code (49 atoms): 132 s on one H100."]}